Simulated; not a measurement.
{"material": "amorphous HfO₂", "defect": "interstitial Au", "method": "These results are calculated by density functional theory, in the hybrid HSE06 unless a key names another functional. The film is modelled by 6 periodic cells, with no surface, which were chosen from 12 for a low energy and a wide gap. First the learned potential PET-MAD-S 1.6 quenched them from the melt at about 70 K/ps, with springs to keep hot anions from pairing. r²SCAN then aged each by keeping whichever of over 100 local disturbances lowered it, and r²SCAN+rVV10 relaxed it to zero stress. Plain r²SCAN then relaxed its atoms once more. Each site is a random hollow of a cell. The film only relaxes about the defect, and isn't melted or annealed with it, so an impurity that was there during growth may be bonded otherwise. The search can move the defect by a bond or more, and to another place at each charge. Our plane-wave PAW DFT code relaxed each charge at fixed volume and spin, first in r²SCAN (500 eV) from distorted starts and from the neighbouring charges' structures, and then in HSE06 (450 eV) from the best of those, at Γ. Spin–orbit coupling and zero-point motion are left out. Charged cells have Kumagai and Oba's correction, and vertical levels that of Gake et al., both in our own code, with the film's dielectric constants from perturbation theory in r²SCAN, at Γ in one to three of its cells.", "known_error": "In our tests, mostly on vacancies, H and main-group guests in oxides and nitrides, a site's thermodynamic level in HSE06 moved by 0.05 eV in VASP at the same structures (root mean square), by 0.2 in a cell four times as large, and by 0.2 with 60% more starts, which moved a mean of six sites by 0.1. Most hardly moved, and a few by 1 eV or more. Those starts moved HSE06's vertical levels by 0.4 eV, and formation energies in both HSE06 and r²SCAN by 0.2, apart from two sites in Si₃N₄. Where we compared them, HSE06's gaps of such cells lay from about 1.5 eV under measured ones (SiO₂ and AlN) to about 1 over (Nb₂O₅), so whether a level near an edge is in a real film's gap isn't settled.", "check_against_measurements": "In HSE06, eleven vertical levels in amorphous oxides were 0.9 eV from measured absorption, photoemission and detrapping energies (root mean square), which misses our bar of 0.6, though an absorption also has the attraction that these leave out. The error in a change was 1.2 eV, against 2.1 for predicting none. HSE06's thermodynamic levels in two silicate glasses failed against redox potentials in melts: under 80% of pairs were in order, and changes were worse than predicting none. A melt compensates each charge and these cells don't, and the errors follow the defect's charge, by about 1 eV for each unit.", "definitions": "A level is the Fermi level at which two relaxed charges are equal in energy, whatever barrier lies between them. A vertical level keeps the atoms of its first charge, and has no attraction between electron and hole. Each method's edges are its own highest filled and lowest empty levels of the same cell with nothing added. They can be tail states, and they and the film's own traps can lie on the miscoordinated atoms that a fast quench leaves. U is the level at which a charge gains an electron less that at which it loses one. It is given only at sites where every carrier is on or beside the defect, and the spin on the Au changes in both steps with no bond between anions made or broken, so its mean needn't be the difference of the mean levels. A carrier counts as spread if under about half of it lies in a sphere of 15 atoms' volume. So small a cell can't hold a shallow, hydrogen-like state. A state with no unpaired electron is spin-restricted. Each method has its own state of each charge, which is the lowest that it found, except that one with a spread carrier has to be 0.7 eV lower to count, and one with a carrier trapped elsewhere 0.5 eV. Charges that weren't tried can be lower, as the film itself can trap further carriers. A bond is any contact within 0.45 Å of the covalent radii's sum that no third atom bridges at over 80°. Formation energies have the Fermi level at the method's own valence edge, and exchange atoms with fcc Au. They leave out what the glass itself gained, where undoing the defect shows a gain. If the Au held all the change, its formal valence would be the charge. An atom's spin or share is that in its Voronoi cell.", "charges_tried": ["+3", "+2", "+1", "0", "−1"], "site": "6 of 6", "place_angstrom": [5.04, 9.64, 4.61], "the_host_cells_atoms_by_number_of_bonds_in_r2scan": {"Hf": {"5": 1, "6": 12, "7": 19, "8": 4}, "O": {"2": 3, "3": 42, "4": 25, "5": 2}}, "structure_before_relaxing_made_from_the_r2scan_host": {"lattice_angstrom": [[11.318, 0.218, -0.187], [0.216, 10.967, -0.018], [-0.187, -0.018, 10.689]], "positions_angstrom": {"Hf1": [10.1, 7.27, 6.88], "Hf2": [10.08, 7.34, -0.16], "Hf3": [4.22, 4.71, 1.27], "Hf4": [3.18, 8.56, 7.41], "Hf5": [4.3, 5.72, 5.97], "Hf6": [0.74, 1.91, 9.26], "Hf7": [3.31, 7.65, 10.53], "Hf8": [9.92, 6.94, 3.65], "Hf9": [4.31, 1.42, 3.61], "Hf10": [8.03, 4.73, 6.18], "Hf11": [7.99, 10.23, 10.1], "Hf12": [1.18, 5.61, 9.34], "Hf13": [7.8, 1.91, 4.42], "Hf14": [5.63, 3.45, 8.88], "Hf15": [8.94, 9.8, 5.06], "Hf16": [10.22, 3.78, 3.94], "Hf17": [-0.33, 9.79, 8.67], "Hf18": [8.78, 4.35, 9.51], "Hf19": [6.71, 10.39, 2.45], "Hf20": [6.57, 7.14, 8.35], "Hf21": [2.04, 3.28, 3.38], "Hf22": [1.45, 6.5, 2.17], "Hf23": [1.15, 5.49, 5.66], "Hf24": [7.9, 4.55, 2.11], "Hf25": [3.75, 8.6, 3.21], "Hf26": [6.62, 7.55, 4.53], "Hf27": [10.22, 2.08, 1.03], "Hf28": [1.9, 0.21, 1.03], "Hf29": [3.78, 1.9, 6.77], "Hf30": [4.54, -0.04, 9.56], "Hf31": [0.54, 1.5, 5.99], "Hf32": [6.94, 7.34, 1.05], "Hf33": [6.18, 10.42, 6.59], "Hf34": [1.08, 9.06, 5.13], "Hf35": [10.05, 9.96, 1.89], "Hf36": [8.76, 1.84, 7.6], "O37": [9.69, 5.17, 2.56], "O38": [3.11, 9.21, 5.15], "O39": [9.78, 5.43, 5.28], "O40": [1.72, 8.12, 3.36], "O41": [7.88, 0.41, 6.14], "O42": [3.01, 9.28, 1.21], "O43": [3.91, 9.16, 9.28], "O44": [-0.02, 0.03, 1.91], "O45": [1.46, 3.71, 9.03], "O46": [4.67, 6.93, 7.61], "O47": [5.22, 1.12, 5.49], "O48": [6.82, 5.11, 8.75], "O49": [8.09, 9.11, 1.48], "O50": [5.84, 8.35, 2.53], "O51": [0.67, 3.43, 5.29], "O52": [7.43, 2.56, 8.99], "O53": [6.85, 9.63, 4.55], "O54": [2.89, 4.73, 4.82], "O55": [10.83, 1.2, 7.48], "O56": [6.56, 8.44, 6.69], "O57": [8.64, 3.49, 0.59], "O58": [6.64, 10.46, 8.54], "O59": [4.18, 3.32, 2.84], "O60": [8.41, 6.46, 7.53], "O61": [6.31, 1.42, 3.07], "O62": [10.65, 7.96, 8.67], "O63": [4.65, 7.15, 4.48], "O64": [10.56, 7.67, 1.81], "O65": [8.84, 0.55, 0.82], "O66": [4.28, 10.51, 7.26], "O67": [7.81, 4.04, 4.18], "O68": [8.43, 6.07, 0.42], "O69": [6.09, 5.48, 1.71], "O70": [6.28, 10.68, 0.41], "O71": [13.85, 1.58, 2.38], "O72": [8.97, 2.56, 2.78], "O73": [8.68, 7.77, 5.19], "O74": [9.27, 3.87, 7.57], "O75": [4.69, 10.48, 3.01], "O76": [0.48, 5.53, 3.71], "O77": [0.31, 5.68, 7.47], "O78": [3.1, 5.57, 10.33], "O79": [8.67, 10.98, 3.39], "O80": [-0.68, 5.29, -0.74], "O81": [1.95, 1.55, 7.47], "O82": [4.43, 3.86, 7.11], "O83": [10.03, 2.55, 9.59], "O84": [2.17, 4.61, 1.87], "O85": [4.95, 3.51, 10.67], "O86": [4.87, 1.65, 8.45], "O87": [10.4, 9.15, 3.78], "O88": [9.76, 2.22, 5.3], "O89": [2.78, 1.97, 4.98], "O90": [3.51, 6.84, 1.9], "O91": [2.57, 6.8, 6.28], "O92": [0.65, 10.94, 4.84], "O93": [10.21, 9.42, -0.15], "O94": [1.0, 6.91, 0.3], "O95": [5.38, 7.29, 10.3], "O96": [8.98, 0.03, 8.69], "O97": [7.32, 2.83, 6.29], "O98": [11.37, 7.46, 5.24], "O99": [12.01, 2.19, 11.05], "O100": [2.2, 7.41, 8.86], "O101": [10.13, 9.39, 6.61], "O102": [0.15, 2.76, 2.81], "O103": [7.8, 8.15, 9.74], "O104": [3.03, 0.9, 10.38], "O105": [7.86, 6.76, 3.06], "O106": [1.33, 9.34, 7.2], "O107": [0.72, -0.22, 9.83], "O108": [6.39, 5.84, 5.77], "Au109": [5.04, 9.64, 4.61]}}, "gap_in_hse06_ev": 5.61, "gap_in_r2scan_ev": 4.49, "levels": [{"charges": "+3/+2", "above_valence_edge_in_hse06_ev": 2.12, "below_conduction_edge_in_hse06_ev": 3.49, "above_valence_edge_in_r2scan_ev": 1.31}, {"charges": "+2/+1", "above_valence_edge_in_hse06_ev": 1.42, "below_conduction_edge_in_hse06_ev": 4.19, "above_valence_edge_in_r2scan_ev": 0.71}, {"charges": "+1/0", "above_valence_edge_in_hse06_ev": 3.46, "below_conduction_edge_in_hse06_ev": 2.15, "above_valence_edge_in_r2scan_ev": 2.45}, {"charges": "0/−1", "above_valence_edge_in_hse06_ev": 2.15, "below_conduction_edge_in_hse06_ev": 3.46, "above_valence_edge_in_r2scan_ev": 1.39}, {"charges": "+3/+1", "above_valence_edge_in_hse06_ev": 1.77, "below_conduction_edge_in_hse06_ev": 3.84, "above_valence_edge_in_r2scan_ev": 1.01}, {"charges": "+1/−1", "above_valence_edge_in_hse06_ev": 2.81, "below_conduction_edge_in_hse06_ev": 2.8, "above_valence_edge_in_r2scan_ev": 1.92}], "vertical_levels": [{"from_charge": "+3", "to_charge": "+2", "above_valence_edge_in_hse06_ev": 3.78, "below_conduction_edge_in_hse06_ev": 1.83}, {"from_charge": "+2", "to_charge": "+3", "above_valence_edge_in_hse06_ev": 0.7, "below_conduction_edge_in_hse06_ev": 4.91}, {"from_charge": "+2", "to_charge": "+1", "above_valence_edge_in_hse06_ev": 3.52, "below_conduction_edge_in_hse06_ev": 2.09}, {"from_charge": "+1", "to_charge": "+2", "above_valence_edge_in_hse06_ev": 0.04, "below_conduction_edge_in_hse06_ev": 5.57}, {"from_charge": "0", "to_charge": "+1", "above_valence_edge_in_hse06_ev": 1.43, "below_conduction_edge_in_hse06_ev": 4.18}, {"from_charge": "0", "to_charge": "−1", "above_valence_edge_in_hse06_ev": 3.52, "below_conduction_edge_in_hse06_ev": 2.09}, {"from_charge": "−1", "to_charge": "0", "above_valence_edge_in_hse06_ev": 0.94, "below_conduction_edge_in_hse06_ev": 4.67}], "u_by_charge_in_hse06_ev": {"+2": -0.7, "+1": 2.03, "0": -1.3}, "states_in_hse06": [{"charge": "+3", "unpaired_electrons": 0, "carriers": "on or beside the defect", "lowest_of_the_charges_tried_at_fermi_levels": "below 1.77 eV", "formation_energy_in_r2scan_ev": -1.96, "correction_included_in_hse06_ev": 1.73, "bonds_of_the_added_Au": "O at 1.93, O at 1.94, O at 1.98, O at 2.02 Å", "other_minima": [{"uncorrected_energy_over_this_in_hse06_ev": 0.28, "unpaired_electrons": 0}], "unpaired_electrons_tried_in_either_method": [0, 2], "starts": {"HSE06": 3, "r²SCAN": 18}, "largest_force_ev_per_angstrom": 0.022, "relaxed_positions_of_atoms_that_moved_over_0.15_angstrom": {"Hf3": [4.18, 4.89, 1.28], "Hf9": [4.68, 1.69, 1.59], "Hf14": [5.6, 3.41, 9.03], "Hf28": [1.78, 0.06, 0.92], "Hf29": [3.66, 2.2, 6.81], "Hf30": [4.54, -0.16, 9.45], "O42": [2.88, 9.21, 1.32], "O43": [3.5, 9.28, 9.44], "O47": [4.89, 0.95, 5.69], "O48": [6.69, 5.1, 8.97], "O54": [2.94, 4.61, 4.94], "O56": [6.71, 8.42, 6.73], "O59": [4.13, 3.32, 2.64], "O60": [8.4, 6.32, 7.61], "O61": [6.31, 1.45, 2.89], "O66": [4.4, 10.14, 7.41], "O70": [6.26, 10.93, 0.48], "O71": [13.97, 1.5, 2.31], "O78": [3.23, 5.5, 10.27], "O82": [4.5, 3.99, 7.26], "O85": [4.96, 3.19, 10.95], "O86": [4.59, 1.67, 8.49], "O89": [2.48, 1.95, 5.06], "O95": [5.33, 7.49, 10.29], "O100": [2.22, 7.27, 8.81], "O104": [3.37, 0.82, 10.81], "Au109": [3.84, 11.69, 4.11]}}, {"charge": "+2", "unpaired_electrons": 1, "carriers": "on or beside the defect", "formation_energy_in_r2scan_ev": -0.65, "correction_included_in_hse06_ev": 0.96, "bonds_of_the_added_Au": "O at 2.01, O at 2.02, O at 2.25, O at 2.27 Å", "atoms_with_most_spin": [{"atom": "Au109", "spin": 0.5}, {"atom": "O71", "spin": 0.16, "from_the_added_atom_angstrom": 2.2, "bonds": "Hf at 2.13, Hf at 2.13, Hf at 2.14, Au at 2.25 Å"}, {"atom": "O47", "spin": 0.12, "from_the_added_atom_angstrom": 2.3, "bonds": "Hf at 2.02, Hf at 2.09, Au at 2.27 Å"}], "unpaired_electrons_tried_in_either_method": [1], "starts": {"HSE06": 2, "r²SCAN": 19}, "largest_force_ev_per_angstrom": 0.034, "relaxed_positions_of_atoms_that_moved_over_0.15_angstrom": {"Hf3": [4.19, 4.87, 1.31], "Hf6": [0.61, 1.96, 9.2], "Hf9": [4.63, 1.67, 1.68], "Hf14": [5.56, 3.42, 9.06], "Hf28": [1.78, 0.1, 0.93], "Hf29": [3.67, 2.25, 6.75], "O42": [2.83, 9.19, 1.27], "O43": [3.57, 9.26, 9.41], "O47": [5.06, 1.15, 5.8], "O48": [6.69, 5.12, 8.99], "O52": [7.29, 2.52, 8.93], "O54": [2.96, 4.52, 5.05], "O60": [8.4, 6.32, 7.62], "O61": [6.31, 1.42, 2.9], "O66": [4.37, 10.2, 7.36], "O70": [6.29, 10.89, 0.44], "O71": [13.96, 1.62, 2.21], "O75": [4.72, 10.47, 2.7], "O82": [4.53, 4.02, 7.29], "O85": [4.91, 3.18, 10.98], "O86": [4.52, 1.72, 8.51], "O89": [2.42, 1.87, 5.09], "O92": [0.51, 10.86, 4.89], "O95": [5.32, 7.46, 10.31], "O104": [3.38, 0.8, 10.81], "Au109": [3.79, 11.45, 4.2]}}, {"charge": "+1", "unpaired_electrons": 0, "carriers": "on or beside the defect", "lowest_of_the_charges_tried_at_fermi_levels": "above 1.77 eV and below 2.81 eV", "formation_energy_in_r2scan_ev": 0.06, "correction_included_in_hse06_ev": 0.39, "bonds_of_the_added_Au": "O at 1.96, O at 1.96 Å", "other_minima": [{"uncorrected_energy_over_this_in_hse06_ev": 0.31, "unpaired_electrons": 0}], "unpaired_electrons_tried_in_either_method": [0, 2], "starts": {"HSE06": 3, "r²SCAN": 19}, "largest_force_ev_per_angstrom": 0.035, "relaxed_positions_of_atoms_that_moved_over_0.15_angstrom": {"Hf6": [0.6, 1.95, 9.17], "Hf9": [4.56, 1.57, 1.75], "Hf14": [5.52, 3.38, 9.07], "Hf15": [9.11, 9.87, 5.1], "Hf21": [2.18, 3.14, 3.35], "Hf28": [1.78, 0.12, 0.95], "Hf29": [3.65, 2.32, 6.63], "Hf30": [4.52, -0.1, 9.39], "O38": [3.19, 8.97, 5.18], "O42": [2.85, 9.19, 1.26], "O43": [3.57, 9.24, 9.4], "O47": [5.03, 1.17, 5.8], "O48": [6.67, 5.09, 9.0], "O51": [0.53, 3.43, 5.45], "O52": [7.27, 2.5, 8.94], "O54": [2.98, 4.35, 5.18], "O58": [6.62, 10.63, 8.54], "O60": [8.41, 6.3, 7.67], "O61": [6.33, 1.43, 2.9], "O66": [4.39, 10.13, 7.35], "O70": [6.29, 10.87, 0.41], "O71": [13.93, 1.64, 2.17], "O75": [4.7, 10.55, 2.74], "O78": [3.21, 5.48, 10.3], "O82": [4.58, 4.03, 7.29], "O85": [4.88, 3.15, 10.99], "O86": [4.45, 1.74, 8.46], "O87": [10.37, 9.0, 3.7], "O89": [2.36, 1.84, 4.97], "O92": [-0.11, 10.68, 5.16], "O95": [5.32, 7.45, 10.3], "O100": [2.21, 7.25, 8.82], "O101": [10.01, 9.28, 6.78], "O104": [3.37, 0.77, 10.8], "O107": [0.81, -0.17, 9.72], "Au109": [3.04, 10.9, 4.89]}}, {"charge": "0", "unpaired_electrons": 1, "carriers": "on or beside the defect", "formation_energy_in_r2scan_ev": 2.52, "bonds_of_the_added_Au": "O at 2.29, O at 2.46, Hf at 2.89, Hf at 2.94, Hf at 3.04 Å", "atoms_with_most_spin": [{"atom": "Au109", "spin": 0.4}, {"atom": "O66", "spin": 0.13, "from_the_added_atom_angstrom": 2.3, "bonds": "Hf at 2.05, Hf at 2.16, Au at 2.29, Hf at 2.30 Å"}, {"atom": "O92", "spin": 0.11, "from_the_added_atom_angstrom": 2.5, "bonds": "Hf at 1.92, Hf at 2.04, Au at 2.46 Å"}], "unpaired_electrons_tried_in_either_method": [1], "starts": {"HSE06": 2, "r²SCAN": 19}, "largest_force_ev_per_angstrom": 0.029, "relaxed_positions_of_atoms_that_moved_over_0.15_angstrom": {"Hf2": [10.54, 7.27, -0.13], "Hf3": [4.36, 4.88, 1.3], "Hf4": [3.11, 8.57, 7.59], "Hf5": [4.22, 5.9, 5.98], "Hf6": [0.78, 1.7, 9.25], "Hf8": [9.76, 6.76, 3.57], "Hf9": [4.5, 1.68, 3.65], "Hf10": [7.86, 4.62, 6.18], "Hf11": [7.86, 10.32, 10.04], "Hf12": [1.45, 5.38, 9.16], "Hf13": [7.71, 1.77, 4.55], "Hf14": [5.79, 3.46, 9.06], "Hf18": [8.92, 4.49, 9.53], "Hf19": [6.7, 10.51, 2.32], "Hf21": [2.08, 3.42, 3.41], "Hf22": [1.51, 6.48, 2.35], "Hf24": [7.45, 3.81, 2.11], "Hf25": [3.86, 8.73, 3.02], "Hf28": [1.91, 0.33, 1.18], "Hf29": [3.22, 2.99, 7.19], "Hf30": [4.46, 0.1, 9.43], "Hf31": [0.38, 1.43, 5.97], "Hf32": [7.07, 7.33, 0.98], "Hf34": [0.91, 8.85, 5.26], "O37": [9.13, 5.05, 2.69], "O38": [2.37, 7.33, 6.07], "O39": [9.59, 5.3, 5.27], "O40": [1.88, 8.13, 3.55], "O41": [8.06, 0.29, 6.16], "O43": [3.87, 9.2, 9.44], "O45": [1.81, 3.42, 8.88], "O46": [4.64, 7.12, 7.55], "O47": [5.75, 1.08, 5.16], "O48": [6.89, 5.14, 8.94], "O49": [8.02, 9.27, 1.29], "O50": [5.81, 8.49, 2.34], "O52": [7.46, 2.49, 9.13], "O54": [2.85, 5.17, 4.51], "O56": [6.71, 8.54, 6.72], "O58": [6.59, 10.91, 8.46], "O59": [4.28, 3.51, 2.83], "O61": [6.43, 1.74, 2.77], "O63": [4.62, 7.51, 4.56], "O64": [10.79, 7.48, 1.9], "O66": [4.34, 10.32, 7.26], "O67": [7.5, 3.8, 4.25], "O68": [8.73, 6.38, 0.06], "O69": [6.31, 5.54, 1.92], "O70": [6.2, 10.9, 0.31], "O71": [13.91, 1.72, 2.55], "O75": [4.74, 10.7, 2.89], "O76": [0.35, 5.3, 3.65], "O78": [3.24, 5.4, 10.27], "O80": [-0.34, 5.16, -0.75], "O81": [1.86, 1.45, 7.33], "O82": [4.94, 4.19, 7.19], "O85": [5.48, 3.59, 11.03], "O86": [4.46, 1.99, 8.47], "O89": [3.29, 2.47, 5.16], "O91": [2.61, 4.97, 7.09], "O92": [0.85, 10.84, 4.85], "O94": [1.32, 6.85, 0.36], "O95": [5.26, 7.07, 10.5], "O97": [7.38, 2.69, 6.45], "O98": [11.22, 7.27, 5.13], "O101": [10.29, 9.28, 6.45], "O103": [7.29, 8.41, 9.62], "O105": [7.94, 7.32, 2.93], "Au109": [3.26, 10.53, 5.26]}}, {"charge": "−1", "unpaired_electrons": 0, "carriers": "on or beside the defect", "lowest_of_the_charges_tried_at_fermi_levels": "above 2.81 eV", "formation_energy_in_r2scan_ev": 3.9, "correction_included_in_hse06_ev": -0.3, "bonds_of_the_added_Au": "Hf at 2.74, Hf at 2.89, Hf at 3.08, Hf at 3.17 Å", "unpaired_electrons_tried_in_either_method": [0], "starts": {"HSE06": 1, "r²SCAN": 21}, "largest_force_ev_per_angstrom": 0.029, "relaxed_positions_of_atoms_that_moved_over_0.15_angstrom": {"Hf1": [9.99, 7.17, 6.85], "Hf2": [10.5, 7.22, -0.13], "Hf3": [4.34, 4.82, 1.19], "Hf4": [3.09, 8.63, 7.53], "Hf5": [4.22, 5.92, 5.97], "Hf6": [0.78, 1.7, 9.24], "Hf8": [9.74, 6.8, 3.6], "Hf9": [4.52, 1.68, 3.61], "Hf10": [7.84, 4.66, 6.25], "Hf11": [7.85, 10.33, 10.05], "Hf12": [1.41, 5.41, 9.12], "Hf13": [7.7, 1.8, 4.6], "Hf14": [5.78, 3.39, 8.86], "Hf18": [8.87, 4.46, 9.56], "Hf19": [6.72, 10.51, 2.32], "Hf21": [2.1, 3.41, 3.42], "Hf22": [1.5, 6.43, 2.31], "Hf24": [7.55, 3.86, 2.23], "Hf25": [3.83, 8.74, 3.0], "Hf28": [1.93, 0.33, 1.14], "Hf29": [3.14, 2.98, 7.11], "Hf30": [4.45, 0.1, 9.37], "Hf31": [0.3, 1.31, 5.96], "Hf34": [0.89, 8.88, 5.17], "O37": [9.16, 5.03, 2.73], "O38": [2.38, 7.33, 6.04], "O39": [9.56, 5.35, 5.29], "O40": [1.83, 8.08, 3.49], "O41": [8.09, 0.35, 6.17], "O43": [3.82, 9.22, 9.42], "O45": [1.76, 3.43, 8.82], "O46": [4.61, 7.14, 7.55], "O47": [5.75, 1.09, 5.16], "O49": [8.03, 9.26, 1.31], "O50": [5.8, 8.5, 2.33], "O51": [0.79, 3.32, 5.32], "O52": [7.51, 2.52, 9.18], "O54": [2.87, 5.15, 4.52], "O56": [6.67, 8.56, 6.73], "O57": [8.76, 3.58, 0.65], "O58": [6.62, 10.97, 8.46], "O59": [4.31, 3.51, 2.78], "O61": [6.47, 1.76, 2.78], "O63": [4.62, 7.56, 4.56], "O64": [10.79, 7.26, 1.86], "O66": [4.41, 10.31, 7.28], "O67": [7.47, 3.83, 4.32], "O68": [8.66, 6.35, 0.03], "O69": [6.3, 5.43, 1.75], "O70": [6.2, 10.9, 0.3], "O71": [13.94, 1.74, 2.49], "O72": [9.03, 2.46, 2.88], "O75": [4.78, 10.71, 2.89], "O76": [0.37, 5.27, 3.71], "O78": [3.17, 5.47, 10.22], "O80": [-0.38, 5.14, -0.74], "O81": [1.83, 1.4, 7.28], "O82": [4.89, 4.18, 7.07], "O85": [5.15, 3.55, 10.7], "O86": [4.42, 1.94, 8.31], "O87": [10.31, 8.97, 3.57], "O89": [3.29, 2.47, 5.09], "O91": [2.6, 4.99, 7.1], "O92": [-0.11, 10.66, 5.03], "O93": [10.2, 9.28, -0.07], "O94": [1.3, 6.89, 0.33], "O95": [5.26, 7.1, 10.44], "O97": [7.31, 2.72, 6.55], "O98": [11.23, 7.31, 5.15], "O101": [10.16, 9.23, 6.6], "O103": [7.29, 8.43, 9.61], "O104": [2.89, 0.91, 10.29], "O105": [7.85, 7.2, 2.96], "O108": [6.33, 5.98, 5.71], "Au109": [3.05, 10.56, 5.11]}}]}